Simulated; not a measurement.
{"formula": "Y6AlTe3Se2", "space_group": "C2/m", "property": "relaxed structure and formation energy", "method": {"name": "r²SCAN+rVV10", "program": "dft"}, "notes": ["A learned potential took the relaxation's first steps, and DFT finished it. No distortion of lower symmetry was looked for, except any that an order of spins or orbitals brings, so the crystal may be unstable against one.", "The values with spin–orbit coupling rest on a further run, with no atom moved. All the others leave it out.", "The hull is built from a list of measured and predicted phases of these elements, in the same method. Most of those were relaxed by a learned potential and then loosely by DFT, which in a few left the potential's cell as it was.", "In our tests the cohesive energies of 22 transition metals missed by 0.4 eV per atom on average, and a compound carries its elements' errors in proportion.", "The states at the Fermi level are averaged over about 0.1 eV.", "A label such as Y1 counts that element's sites, in the structure's order.", "The formation energy is relative to hcp Y (ferromagnetic in r²SCAN+rVV10, unlike the real metal; the moments lower that metal by about 40 meV per Y atom), fcc Al, trigonal Te and trigonal Se.", "Our list of phases has no other structure of this formula, so none was compared."], "values": {"formation_energy_eV_per_atom": -1.542, "energy_above_hull_meV_per_atom": 49, "cohesive_energy_eV_per_atom": 5.1, "band_gap_eV": 0.0, "states_at_fermi_level_per_eV_per_atom": 0.45, "unenhanced_sommerfeld_coefficient_mJ_per_K2_per_mol_of_atoms": 1.06, "density_g_per_cm3": 5.65, "volume_Å3_per_atom": 26.97, "magnetic_order": "none", "formation_energy_with_spin_orbit_eV_per_atom": -1.537, "band_gap_with_spin_orbit_eV": 0.0, "states_at_fermi_level_with_spin_orbit_per_eV_per_atom": 0.45, "dimensions_of_bonding": 3, "is_polar": false, "nearest_neighbours_Å": {"Y–Al": 2.86, "Y–Se": 2.88, "Y–Te": 3.09}, "neighbours": {"Y1": "1 Al at 2.86 Å, 2 Se at 2.91 Å and 3 Te (1 at 3.10 and 2 at 3.13 Å)", "Y2": "3 Se at 2.88 Å and 3 Te (2 at 3.09 and 1 at 3.11 Å) [YSe₃Te₃ octahedron, angles 85 to 93°]", "Y3": "2 Al at 2.90 Å, 1 Se at 2.96 Å and 3 Te (2 at 3.10 and 1 at 3.13 Å)", "Al": "6 Y (2 at 2.86 and 4 at 2.90 Å) [octahedron]", "Te1 and Te2": "6 Y at 3.09 to 3.13 Å", "Se": "6 Y (3 at 2.88, 2 at 2.91 and 1 at 2.96 Å)"}, "shortest_distances_of_other_pairs_Å": {"Y–Y": 3.97}, "lowest_mixture_of_other_formulas": [{"formula": "Y2TeSe", "space_group": "P6_3/mmc", "share_of_atoms": 0.667, "formation_energy_eV_per_atom": -1.85, "structure_is_by_analogy": true}, {"formula": "Y2AlTe", "space_group": "Cmcm", "share_of_atoms": 0.333, "formation_energy_eV_per_atom": -1.073, "structure_is_from": "Alexandria"}], "energy_above_that_mixture_meV_per_atom": 49}, "structure": {"cell": {"a": 18.633, "b": 4.177, "c": 8.602, "beta": 104.76}, "sites": [["Y", "4i", 0.1588, 0, 0.0946], ["Y", "4i", 0.1722, 0, 0.5667], ["Y", "4i", 0.496, 0, 0.7637], ["Al", "2a", 0, 0, 0], ["Te", "2c", 0, 0, 0.5], ["Te", "4i", 0.3307, 0, 0.1699], ["Se", "4i", 0.3318, 0, 0.6651]], "relaxed_in": "r²SCAN+rVV10", "before_relaxation": {"source": "a calculated one from the Alexandria database", "space_group": "C2/m", "cell": {"a": 18.771, "b": 4.168, "c": 8.698, "beta": 104.95}, "sites": [["Y", "4i", 0.159, 0, 0.0952], ["Y", "4i", 0.1728, 0, 0.5661], ["Y", "4i", 0.4956, 0, 0.7623], ["Al", "2a", 0, 0, 0], ["Te", "2c", 0, 0, 0.5], ["Te", "4i", 0.3311, 0, 0.1699], ["Se", "4i", 0.3322, 0, 0.6661]]}}, "notes_on_the_results": {"notes": ["Through its 3 Te and 2 Se, Y1 shares edges with 8 Y, and corners with 9 Y (Y–Se/Te–Y 83 to 179°). Through its 3 Te and 3 Se, Y2 shares edges with 12 Y, and corners with 6 Y (Y–Se/Te–Y 177 to 180°). Through its 3 Te and 1 Se, Y3 shares edges with 5 Y, and corners with 10 Y (Y–Se/Te–Y 83 to 180°). That count leaves out Al.", "No lower state came from starting with parallel or opposed spins."], "on_the_method": {"known_error": "On compounds with a large volume per atom in our tests, it missed measured formation enthalpies by 0.06 eV per atom and volumes by 1.7% on average. Its competing phases and elements may have used any of our builds. Put on one zero, their energies agreed within 0.13 meV per atom in nine of ten, but about one magnetic run in fifty ended in another state."}}, "run_times": {"relaxation_and_ground_state": ["The learned potential PET-MAD, first guess at the structure, which DFT may not use (12 atoms): 12 s on 4 vCPUs (Intel Xeon).", "r²SCAN+rVV10 single point (12 atoms, 36 k-points, spin-polarised): 40 s on 4 vCPUs (Intel Xeon).", "r²SCAN+rVV10 single point, 12 runs: from 4 s (12 atoms, 120 k-points, light settings) to 49 s (24 atoms, 60 k-points, spin-polarised, light settings) on 16 vCPUs, summing to 3.2 min.", "r²SCAN+rVV10 relaxation (12 atoms, 135 k-points, 7 steps): 27 s on 16 vCPUs (Intel Xeon).", "r²SCAN+rVV10 single point with band energies (12 atoms, 160 k-points, bands at 225 k-points): 13 s on 16 vCPUs (AMD EPYC).", "r²SCAN+rVV10 single point with density of states (12 atoms, 80 k-points, 640-point k-mesh for the density of states): 11 s on 16 vCPUs (AMD EPYC).", "r²SCAN+rVV10+SOC single point with density of states (12 atoms, 80 k-points, 640-point k-mesh for the density of states): 3.4 min on 16 vCPUs (Intel Xeon).", "Together these used 2.0 vCPU-hours."]}}